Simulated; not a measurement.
{"material": "amorphous Hf₀.₉Al₀.₁O₁.₉₅ on Ge", "family": "amorphous insulators on silicon, germanium and other cubic channels", "design": {"channel": "Ge", "host": "Hf", "guest": "Al", "share": 0.1, "nitrogen": 0}, "what": "band alignment of amorphous Hf₀.₉Al₀.₁O₁.₉₅ and Ge(001), as the mean of 10 stacks", "method": "A stack is periodic, with two abrupt interfaces on Ge(001), and has no native oxide, interlayer, hydrogen or fixed charge. The insulator has just enough extra anions to take the electrons of the faces' cut bonds. The insulator was melted and quenched between the faces by the learned potential PET-MAD, with every mass set to 25 u, under restraints that keep the channel whole, its back bonds free of anions, the anions apart and the film unpolarised. Then r²SCAN relaxed it for up to about eight steps at one k-point, with the channel's inner planes held, and lined up the two sides by the potentials at their atoms. The insulator's edges are medians over 6 cells of the glass alone, which PET-MAD quenched and r²SCAN relaxed. They are from PBE0 with 1/ε∞ of exact exchange, in one snapshot of PET-MAD's zero-point and 300 K vibrations. The channel's edges are HSE06's at r²SCAN's lattice, with the valence edge raised as spin–orbit coupling raises r²SCAN's. The code is our DFT code, but for the channel's lattice and spin–orbit shift and the glass's ε∞, which are VASP's. The optical permittivity is from r²SCAN in VASP.", "check_against_measurements": {"summary": "This method failed its check, against internal photoemission from one group on 12 channels and photoemission from seven groups on silicon. Between channels, a change in the insulator's conduction edge over the channel's valence edge was 0.68 eV off (root mean square), where 0.5 was allowed and predicting no change gives 0.70. A change of insulator was 0.69 eV off for electrons, against 0.64, and 0.87 for holes, against 0.92. Without silica, both were about twice as far off as predicting no change. Against internal photoemission, the conduction edges of insulators other than silica lay 0.5 eV too low on silicon, on average, and 0.5 eV too high on germanium. Barriers for holes were 0.7 eV too high on average, and Al₂O₃'s and HfO₂'s on silicon 0.9 to 2.3 eV too high. Nine of the alloy channels weren't compared, SiGe among them. The channel's gap, which the barrier for electrons subtracts, is unchecked, as are the density, the permittivity and the bonds.", "properties": {}}, "caveats": ["The potential feels no long-range field, and it sets where the ions near the interface end up, and so the interface's dipole. Melting eight pairs again in r²SCAN moved their mean barriers by up to 0.7 eV, and the standard errors leave that out.", "A stack has a gap if r²SCAN gives it over 0.3 eV at its one k-point. The others are averaged in, and the mean is unsound if they are the majority.", "By our own rule, a cell is partly crystallised if its cations' strongest Bragg peak is over half a perfect crystal's. Glassy ones have 0.15 to 0.4 of it, and some lie between.", "The hybrid's gaps of these glasses can miss those of real films by about 2 eV either way. Silica's is 9.9 eV against a measured 8.9 (Afanas'ev and Stesmans, 2000)."], "against_photoemission": "This very pair wasn't compared. In the check's HfO₂ on Ge, the insulator's conduction edge over the channel's valence edge is 0.52 eV above one group's measured value, and the barrier for holes is within 0.1 eV of what follows from that group's gap of the insulator. This design may miss by another amount.", "percent_of_stacks_with_a_gap": 80.0, "channel_gap_ev": 0.618, "values": {"electron_barrier_ev": 2.738, "hole_barrier_ev": 2.711, "insulator_gap_ev": 6.067, "density_g_cm3": 8.418, "optical_permittivity": 3.997}, "standard_errors_of_sampling": {"electron_barrier_ev": 0.151, "hole_barrier_ev": 0.136, "insulator_gap_ev": 0.07, "density_g_cm3": 0.111, "optical_permittivity": 0.056}, "standard_deviation_between_stacks_ev": 0.42, "with_the_glass_edges_from": {"r2scan": {"electron_barrier_ev": 2.272, "hole_barrier_ev": 1.784}, "hse06": {"electron_barrier_ev": 2.658, "hole_barrier_ev": 2.492}, "dielectric_dependent_pbe0_at_rest": {"electron_barrier_ev": 3.027, "hole_barrier_ev": 2.907}}, "partly_crystallised_but_counted_with_the_rest": {"stacks": "0 of 10", "cells_of_the_glass": "0 of 6"}, "definitions": "The barrier for holes is the channel's valence edge less the insulator's, and that for electrons is the insulator's conduction edge less the channel's. By our own rule, the glass's valence edge passes over one filled level for every 20 anions, which in oxides usually puts it 0.2 to 0.7 eV under the highest, and with nitrogen can put it further. Its conduction edge passes over up to as many empty levels that are spread over fewer than ten atoms.", "run_times": ["r²SCAN and HSE06 on the channel's crystal in our DFT code (8 atoms): 44 s on 16 vCPUs (Intel Xeon).", "melt, quench and vibrations of the glass with PET-MAD, 6 runs (103 atoms): 2,058 to 2,235 s each on 4 vCPUs (AMD EPYC).", "r²SCAN relaxation of the glass in our DFT code, 6 runs (103 atoms): 117 to 565 s each on 16 vCPUs (AMD EPYC, Intel Xeon).", "levels of the glass in our DFT code, once with HSE06 and twice with dielectric-dependent PBE0, 6 runs (103 atoms): 446 to 1,844 s each on 16 vCPUs (AMD EPYC, Intel Xeon).", "melt and quench of the insulator on the channel with PET-MAD, 10 runs (228 atoms): 587 to 1,546 s each on 16 vCPUs (AMD EPYC, Intel Xeon).", "r²SCAN relaxation of the stack in our DFT code, 10 runs (228 atoms): 401 to 792 s each on 16 vCPUs (AMD EPYC, Intel Xeon)."]}